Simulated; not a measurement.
{"formula": "Ba3Zn4Si2", "space_group": "C2/m", "property": "magnetic moments under pressure", "method": {"name": "r²SCAN, from cells of slightly less and more volume with the shape and atoms relaxed, at 0 K", "program": "dft", "known_error": "In our tests of r²SCAN on three strongly magnetic metals, the net moment's fall with pressure was within 12% of the measured one in two of them, but three times too small in YFe₂, and in 29 crystals whose d ln m/d ln V was 1 or more, another meta-GGA found no magnetic order in half, and typically differed by a factor of two in the rest."}, "caution": "The crystal's structure or ground state is in some doubt; see the notes after the results.", "structure": {"cell": {"a": 12.464, "b": 4.342, "c": 9.163, "beta": 96}, "sites": [["Ba", "2a", 0, 0, 0], ["Ba", "4i", 0.3377, 0, 0.3395], ["Zn", "4i", 0.0595, 0, 0.3818], ["Zn", "4i", 0.2791, 0, 0.9341], ["Si", "4i", 0.3867, 0, 0.7201]], "relaxed_in": "r²SCAN", "starting_structure": "a calculated one from the Alexandria database"}, "values": {"log_moment_slope_with_log_volume": 3.18, "hydrostatic_bulk_modulus_GPa": 41.3}, "ground_state": {"method": "r²SCAN", "program": "dft", "energy_above_hull_meV_per_atom": 30, "magnetic_order": "ferromagnetic", "kind_of_order_is_decided_in_this_method": false}, "notes_on_the_results": {"notes": ["With 2% less and more volume (steps of 0.02 in ln V), and the shape and atoms relaxed, in the same magnetic order, the pressure changes by +0.86 and −0.79 GPa, which is a bulk modulus of 41.3 GPa. Each 1% of volume changes a by 0.36%, b by 0.28% and c by 0.36%, and the angles too.", "The integral of the spin density's size, which is 0.08 μB per atom, changes by −7.53% when squeezed and by +5.20% when stretched, so d ln m/d ln V is 3.18. The net moment changes by −0.049 and +0.033 μB per formula unit.", "The remaining notes are on the crystal's structure and ground state.", "The magnetic order is undecided, since the lowest states are too close to rank with confidence. DFT often gives a metal weak moments that the real one lacks, so this one's may not be real."]}, "run_times": {"this_property": ["r²SCAN relaxation in a fixed cell, 9 runs (9 atoms, 384 k-points, spin-polarised): from 22 s (2 steps) to 56 s (3 steps) on 16 vCPUs (AMD EPYC), summing to 6.2 min."]}}